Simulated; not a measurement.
{"formula": "YInS2", "space_group": "R3m", "property": "Pockels effect", "method": {"name": "r²SCAN perturbation theory for χ⁽²⁾, the Raman tensors and the Born charges, and r²SCAN+rVV10 finite displacements for the vibrations at Γ, in a clamped cell at 0 K and at low optical frequency", "program": "The DFT code, with our own scripts for combining those by Veithen, Gonze and Ghosez's formula", "known_error": "In our tests on three crystals whose gaps in r²SCAN are under 1.5 eV, CdSe's r was 0.9 times the measured one, GaAs's 1.4 times, and CuCl's had the wrong sign."}, "notes": ["r is in Voigt's notation, with x along a and z along c. Symmetry gives the entries that aren't listed, and all change sign in the inverted crystal.", "Each largest value is over all polarisations of the light and directions of the field. The field's sense, which isn't given, is the one that makes r positive, and its parts' signs follow that.", "A field E changes the refractive index n by −n³rE/2."], "caution": "The crystal's structure or ground state is in some doubt; see the notes after the results.", "values": {"largest_r_pm_per_V": 14.3, "largest_n3r_pm_per_V": 363, "largest_n3r_over_the_permittivity_along_the_field_pm_per_V": 7.38, "of_the_largest_r": {"light_polarised": "along c", "field": "along c", "electrons_part_pm_per_V": 0.94, "ions_part_pm_per_V": 13.3, "clamped_permittivity_along_the_field": 62.1, "vibrations_that_give_most": [{"frequency_cm-1": 69, "part_pm_per_V": 14.2, "kinetic_energy": "52% on In and 41% on S"}]}, "of_the_largest_n3r_over_the_permittivity": {"light_polarised": "at θ = 74° from z and φ = −30° from x", "field": "at θ = 82° from z and φ = 150° from x", "refractive_index": 2.777, "r_pm_per_V": 10.1, "electrons_part_pm_per_V": 1.6, "ions_part_pm_per_V": 8.51, "clamped_permittivity_along_the_field": 29.3, "vibrations_that_give_most": [{"frequency_cm-1": 40, "part_pm_per_V": 5.58, "kinetic_energy": "57% on In, 27% on Y and 16% on S"}, {"frequency_cm-1": 192, "part_pm_per_V": 1.73, "kinetic_energy": "69% on S and 31% on Y"}]}, "r_pm_per_V": {"r33": 14.3, "r22": -9.36, "r13": 3.54, "r51": -1.82}, "electrons_parts_pm_per_V": {"r33": 0.94, "r22": -1.51, "r13": -0.63, "r51": -0.55}, "ions_parts_pm_per_V": {"r33": 13.3, "r22": -7.86, "r13": 4.17, "r51": -1.27}, "refractive_indices_for_light_polarised": {"across c": 2.764, "along c": 2.942}}, "structure": {"cell": {"a": 3.946, "c": 22.658}, "sites": [["Y", "3a", 0, 0, 0], ["In", "3a", 0, 0, 0.1708], ["S", "3a", 0, 0, 0.3986], ["S", "3a", 0, 0, 0.5976]], "relaxed_in": "r²SCAN+rVV10", "starting_structure": "a calculated one from the Alexandria database"}, "ground_state": {"method": "r²SCAN+rVV10", "program": "dft", "energy_above_hull_meV_per_atom": 84, "magnetic_order": "none"}, "notes_on_the_results": {"notes": ["The electrons' response keeps r²SCAN's own gap, which is about 1.1 eV on its k-mesh, though a mesh can miss the band edges. The cell is clamped, as above its acoustic resonances, so the part that a piezoelectric strain adds is left out.", "The product n³r is largest for about the same light and field as r.", "The remaining notes are on the crystal's structure and ground state.", "Another structure of this formula, one built by analogy with a form of TlYS₂, in space group R-3m, lies 19 meV per atom below the crystal.", "At its size, the gap in r²SCAN+rVV10 is typically 20 to 40% too narrow, by our tests, and can be under half the real one."]}, "run_times": {"this_property": ["r²SCAN DFPT Raman tensors and χ⁽²⁾ with their ground state (4 atoms, 6×6×6 k-mesh, 9×9×9 k-mesh for the density and further k-points of its own for the field's response): 42 s on 16 vCPUs (Intel Xeon).", "r²SCAN+rVV10 finite-difference Γ-point phonons with their ground state (4 atoms, 196 k-points): 21 s on 16 vCPUs (Intel Xeon).", "r²SCAN DFPT permittivity and Born charges with their ground state (4 atoms, 196 k-points, further k-points of its own for the field's response): 68 s on 4 vCPUs (Intel Xeon).", "Together these used 21 vCPU-minutes."]}}